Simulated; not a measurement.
{"series": "Wet etching by H₂O₂, as an oxidant, with 3 further water molecules: Si–H, with H or CH₃ on the centre", "what_changes": "the number of CH₃ groups on the centre", "about": "These values are gathered from the members' own records, and the series may have further members that aren't given here. A pair of members is compared in the methods that have both. The methods disagree on it if two put it in opposite orders, each by more than any stated margin, and it's otherwise too close to tell if one is within that margin. Signs are counted likewise. A percentage is null where the mean size is within the margin. Agreement between methods doesn't show that they're right.", "quantities": [{"quantity": "the free-energy barrier at 25 °C, in kJ/mol, as the largest rise from the separate reactants, their complex or an intermediate", "methods_and_checks": ["Each cluster is a free molecule, whose name gives the bond that breaks after a dash, or as atoms 1 and 2 of its SMILES, and one step's rate isn't a film's etch rate. The functionals' values are def2-TZVPD single points by PySCF 2.15.1, in SMD water unless another continuum is named, on B3LYP-D4's structures, which a learned potential proposed, and with B3LYP-D4's vibrations. Any CCSD(T) is Psi4 1.11's DLPNO, with MP2's correction to the basis limit and ωB97M-V's solvation. The separate reactants are the cluster alone, and the etchant with its waters, each at 1 mol/L but for water, which is pure. Every method's barrier is along the path whose top is the lowest found by ωB97M-V, though it may start from a minimum beside that path, and every method's highest free energy is on that same path, which needn't be the lowest by the other methods. These calculations missed their check against measurements. ωB97M-V's barriers are 13 kJ/mol (17%) off on average for molecules in water, and order 49 of 53 clearly different pairs rightly, but its differences are about as far off as the measured ones are large. Against films' etch rates it's 27 kJ/mol (30%) off for Si, Ge and their compounds, and 44 (54%) too low for metals' oxides. It orders only 24 of 35 clear pairs of films rightly, and wrongly makes nitride faster than silica in dilute HF, and Ge slower than Si in H₂O₂.", "In our oxidations by peroxides, ωB97M-V is on average 14 kJ/mol (about 12% of the barrier) above CCSD(T) at 100 highest saddles whose O–O is over 1.7 Å, by up to 49, but on average level with it at 292 shorter ones. So a barrier with a long O–O is probably too high, and its choice between two mechanisms with unlike O–O lengths is unreliable.", "The products' complex is the lowest oxidised form that was found, which may lie further steps beyond the last saddle."], "members": [{"member": "SiH₃–H", "note": "Oxidation in one step.", "ωB97M-V": 141.4, "PBE0-D3(BJ)": 127.7, "r²SCAN-D4": 99.3, "LC-ωPBE-D3(BJ)": 159.8, "CCSD(T)": 144.5, "ωB97M-V in C-PCM": 143.1}, {"member": "SiH₂(CH₃)–H", "note": "Oxidation in one step.", "ωB97M-V": 143.8, "PBE0-D3(BJ)": 132.9, "r²SCAN-D4": 104.9, "LC-ωPBE-D3(BJ)": 162.2, "CCSD(T)": 147.5, "ωB97M-V in C-PCM": 146.5}, {"member": "SiH(CH₃)₂–H", "note": "Oxidation in one step. Its record lists a doubt.", "ωB97M-V": 147.8, "PBE0-D3(BJ)": 139.7, "LC-ωPBE-D3(BJ)": 166.1, "CCSD(T)": 152.3, "ωB97M-V in C-PCM": 151.3}, {"member": "Si(CH₃)₃–H", "note": "Oxidation in one step. Its record lists a doubt.", "ωB97M-V": 165.0, "PBE0-D3(BJ)": 130.1, "r²SCAN-D4": 90.3, "LC-ωPBE-D3(BJ)": 186.7, "CCSD(T)": 140.9, "ωB97M-V in C-PCM": 169.1}]}, {"quantity": "the path's highest free energy above the separate reactants at 25 °C, in kJ/mol", "methods_and_checks": ["Each cluster is a free molecule, whose name gives the bond that breaks after a dash, or as atoms 1 and 2 of its SMILES, and one step's rate isn't a film's etch rate. The functionals' values are def2-TZVPD single points by PySCF 2.15.1, in SMD water unless another continuum is named, on B3LYP-D4's structures, which a learned potential proposed, and with B3LYP-D4's vibrations. Any CCSD(T) is Psi4 1.11's DLPNO, with MP2's correction to the basis limit and ωB97M-V's solvation. The separate reactants are the cluster alone, and the etchant with its waters, each at 1 mol/L but for water, which is pure. Every method's barrier is along the path whose top is the lowest found by ωB97M-V, though it may start from a minimum beside that path, and every method's highest free energy is on that same path, which needn't be the lowest by the other methods. These calculations missed their check against measurements. ωB97M-V's barriers are 13 kJ/mol (17%) off on average for molecules in water, and order 49 of 53 clearly different pairs rightly, but its differences are about as far off as the measured ones are large. Against films' etch rates it's 27 kJ/mol (30%) off for Si, Ge and their compounds, and 44 (54%) too low for metals' oxides. It orders only 24 of 35 clear pairs of films rightly, and wrongly makes nitride faster than silica in dilute HF, and Ge slower than Si in H₂O₂.", "In our oxidations by peroxides, ωB97M-V is on average 14 kJ/mol (about 12% of the barrier) above CCSD(T) at 100 highest saddles whose O–O is over 1.7 Å, by up to 49, but on average level with it at 292 shorter ones. So a barrier with a long O–O is probably too high, and its choice between two mechanisms with unlike O–O lengths is unreliable.", "The products' complex is the lowest oxidised form that was found, which may lie further steps beyond the last saddle."], "members": [{"member": "SiH₃–H", "ωB97M-V": 141.4, "PBE0-D3(BJ)": 127.7, "r²SCAN-D4": 99.3, "LC-ωPBE-D3(BJ)": 159.8, "CCSD(T)": 144.5, "ωB97M-V in C-PCM": 143.1}, {"member": "SiH₂(CH₃)–H", "ωB97M-V": 143.8, "PBE0-D3(BJ)": 132.9, "r²SCAN-D4": 104.9, "LC-ωPBE-D3(BJ)": 162.2, "CCSD(T)": 147.5, "ωB97M-V in C-PCM": 146.5}, {"member": "SiH(CH₃)₂–H", "ωB97M-V": 147.8, "PBE0-D3(BJ)": 139.7, "LC-ωPBE-D3(BJ)": 166.1, "CCSD(T)": 152.3, "ωB97M-V in C-PCM": 151.3}, {"member": "Si(CH₃)₃–H", "ωB97M-V": 165.0, "PBE0-D3(BJ)": 130.1, "r²SCAN-D4": 90.3, "LC-ωPBE-D3(BJ)": 186.7, "CCSD(T)": 140.9, "ωB97M-V in C-PCM": 169.1}]}, {"quantity": "the free energy of the whole reaction with the neutral reagent, between separate molecules with no explicit water at 25 °C, in kJ/mol", "methods_and_checks": ["Each cluster is a free molecule, whose name gives the bond that breaks after a dash, or as atoms 1 and 2 of its SMILES, and one step's rate isn't a film's etch rate. The functionals' values are def2-TZVPD single points by PySCF 2.15.1, in SMD water unless another continuum is named, on B3LYP-D4's structures, which a learned potential proposed, and with B3LYP-D4's vibrations. Any CCSD(T) is Psi4 1.11's DLPNO, with MP2's correction to the basis limit and ωB97M-V's solvation. The separate reactants are the cluster alone, and the etchant with its waters, each at 1 mol/L but for water, which is pure.", "Against eight measured equilibria, ωB97M-V's net reactions are 28 kJ/mol (109%) too favourable for the four in which HF replaces a borate's OH, and 6 (47%) off on average for the rest."], "members": [{"member": "SiH₃–H", "ωB97M-V": -412.6, "PBE0-D3(BJ)": -406.2, "r²SCAN-D4": -408.1, "LC-ωPBE-D3(BJ)": -413.0, "CCSD(T)": -425.0, "ωB97M-V in C-PCM": -410.1}, {"member": "SiH₂(CH₃)–H", "ωB97M-V": -423.4, "PBE0-D3(BJ)": -416.5, "r²SCAN-D4": -419.3, "LC-ωPBE-D3(BJ)": -423.5, "CCSD(T)": -434.9, "ωB97M-V in C-PCM": -420.6}, {"member": "SiH(CH₃)₂–H", "ωB97M-V": -430.9, "PBE0-D3(BJ)": -423.6, "r²SCAN-D4": -426.8, "LC-ωPBE-D3(BJ)": -430.9, "CCSD(T)": -441.8, "ωB97M-V in C-PCM": -427.7}, {"member": "Si(CH₃)₃–H", "ωB97M-V": -435.9, "PBE0-D3(BJ)": -428.4, "r²SCAN-D4": -431.8, "LC-ωPBE-D3(BJ)": -436.2, "CCSD(T)": -446.6, "ωB97M-V in C-PCM": -432.6}], "agreement": {"margin": 4.0, "all methods": {"on_each_member's_sign": {"agree": 4, "disagree": 0}, "on_each_pair's_order": {"agree": 6, "disagree": 0}}, "PBE0-D3(BJ) against ωB97M-V": {"on_each_member's_sign": {"agree": 4, "disagree": 0}, "on_each_pair's_order": {"agree": 6, "disagree": 0}, "mean_difference": 7.02, "mean_absolute_difference_as_percent_of_the_mean_size": 1.7, "mean_absolute_difference_in_changes_between_members_as_percent_of_their_mean_size": 4.8}, "r²SCAN-D4 against ωB97M-V": {"on_each_member's_sign": {"agree": 4, "disagree": 0}, "on_each_pair's_order": {"agree": 6, "disagree": 0}, "mean_difference": 4.2, "mean_absolute_difference_as_percent_of_the_mean_size": 1.0, "mean_absolute_difference_in_changes_between_members_as_percent_of_their_mean_size": 1.6}, "LC-ωPBE-D3(BJ) against ωB97M-V": {"on_each_member's_sign": {"agree": 4, "disagree": 0}, "on_each_pair's_order": {"agree": 6, "disagree": 0}, "mean_difference": -0.2, "mean_absolute_difference_as_percent_of_the_mean_size": 0.0, "mean_absolute_difference_in_changes_between_members_as_percent_of_their_mean_size": 1.8}, "CCSD(T) against ωB97M-V": {"on_each_member's_sign": {"agree": 4, "disagree": 0}, "on_each_pair's_order": {"agree": 6, "disagree": 0}, "mean_difference": -11.4, "mean_absolute_difference_as_percent_of_the_mean_size": 2.7, "mean_absolute_difference_in_changes_between_members_as_percent_of_their_mean_size": 7.4}, "ωB97M-V in C-PCM against ωB97M-V": {"on_each_member's_sign": {"agree": 4, "disagree": 0}, "on_each_pair's_order": {"agree": 6, "disagree": 0}, "mean_difference": 2.95, "mean_absolute_difference_as_percent_of_the_mean_size": 0.7, "mean_absolute_difference_in_changes_between_members_as_percent_of_their_mean_size": 3.6}}}]}